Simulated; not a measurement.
{"formula": "NaSm2IrO6", "space_group": "P2_1/c", "property": "lattice thermal conductivity", "of": {"temperature_K": 600}, "method": {"name": "the phonons' Boltzmann equation with three-phonon, four-phonon and isotope scattering but none by spins, and wave-like tunnelling between branches, on forces from r²SCAN", "program": "Our DFT code, phono3py 4.13 and FourPhonon 1.3, with our own scripts for the force constants", "known_error": "Our test against measurement left out runs that failed such a check."}, "notes": ["The forces are those of the antiferromagnetic state that was calculated, at 0 K. Heat that the spins carry is left out, and so is their scattering of phonons. That scattering would lower the lattice's part, above all where the spins are disordered. In our test at 300 K, MnF₂, MnO and MnTe, and NiO and Fe₂O₃ with a U, came out at 0.7 to 1.4 times their measured conductivities, but Cr₂O₃ at 3.4 times.", "Wavevectors q are in the reciprocal axes of the conventional cell.", "Our tests of these vibrations against measurement had no crystal with a partly filled 4f shell in the core.", "The values leave out spin–orbit coupling.", "The remaining notes are on the crystal's structure and ground state.", "Sm is calculated as trivalent, with its 4f electrons held in the core, so their moment and levels are left out. Its PAW file is pslibrary's, regenerated with an added f projector that was set by agreement with VASP.", "Sm's empty 4f level may really lie below the conduction band, and narrow the gap.", "The ground state's values with spin–orbit coupling are our DFT code's without it, plus the changes that VASP finds in r²SCAN, since our DFT code can't add it with our PAW files that hold 4f electrons in the core.", "The magnetic orders were compared without spin–orbit coupling, which is strong on Ir, and can change which is lowest.", "r²SCAN can choose the wrong magnetic order, or give one to a crystal that really has none."], "caution": "Some of these results are doubtful; see the notes after them.", "values": {"conductivity_W_per_m_K": null}, "structure": {"cell": {"a": 5.448, "b": 5.865, "c": 9.416, "beta": 123.02}, "sites": [["Na", "2a", 0, 0, 0], ["Sm", "4e", 0.2219, 0.0755, 0.7432], ["Ir", "2d", 0.5, 0, 0.5], ["O", "4e", 0.1446, 0.1739, 0.4447], ["O", "4e", 0.2752, 0.7203, 0.4319], ["O", "4e", 0.3878, 0.0523, 0.2633]], "relaxed_in": "r²SCAN", "starting_structure": "a measured one from the Crystallography Open Database"}, "ground_state": {"method": "r²SCAN", "program": "our DFT code", "energy_above_hull_meV_per_atom": 5, "magnetic_order_without_4f_moments": "antiferromagnetic"}, "notes_on_the_results": {"notes": ["The conductivity isn't settled, since the fitted force constants miss the cubic forces by 30.5%, where the limit is 25%. That is a failure of the fit, which in a magnet or a metal can come of the electrons changing their state as the atoms move.", "The solution itself came to 1.50 W/(m K), as a mean over directions. That and the figures below may be far off, and count as no values. The force constants were fitted to the forces in 36 randomly displaced supercells, with Born charges found by perturbation theory in our DFT code with PBEsol+U, on the crystal as relaxed in that, with a U of 2.5 eV on Ir.", "By direction, the solution came to 1.45 W/(m K) along a, 1.74 along b and 1.36 along c, and its principal values are 1.31, 1.45 and 1.74. The lowest lies 2° from the normal to a and b.", "The heat capacity is 3.09 MJ/(m³ K). In displacements as large as classical thermal motion's, the cubic forces are 24% of the harmonic ones. The strongest bonds set that figure, which says little of a loosely held atom. Over all the modes, most of which carry little heat, the phonons' widths are on average 7.1% of their frequencies. Four-phonon collisions make 12% of the scattering of those that carry the heat.", "Half of the heat is carried by phonons below 46 cm⁻¹, and nine tenths below 340, in a spectrum that reaches 689. Half is carried by free paths of over 11 nm, in modes that hold 0.44% of the heat capacity. Half is carried by phonons that are faster than 2.3 km/s, and half by those that live longer than 4.1 ps. These medians follow whichever modes still carry the heat, so more scattering can raise them.", "By frequency, in steps of 100 cm⁻¹ from zero, the shares of the heat are 77, 8, 3, 3, 2 and 3%, with 3% above 600. By branch, counted from the lowest at each wavevector, the first 6 carry 21, 22, 28, 3, 2 and 1%, and the other 54 together 24%.", "These are the 8 modes with the largest shares of the heat on this mesh of 315 wavevectors, each with its number of equivalent wavevectors, its frequency, speed and lifetime, and their joint share: branch 3 at q = (0, 1/7, 0), ×2, 42 cm⁻¹, 5.0 km/s, 13 ps, 6.8%; branch 3 at q = (1/9, 0, 0), ×2, 39 cm⁻¹, 4.5 km/s, 13 ps, 4.7%; branch 3 at q = (1/9, 0, −1/5), ×2, 37 cm⁻¹, 4.5 km/s, 9.2 ps, 3.4%; branch 1 at q = (1/9, 1/7, 0), ×4, 27 cm⁻¹, 2.4 km/s, 14 ps, 2.6%; branch 3 at q = (1/9, 1/7, 0), ×4, 56 cm⁻¹, 4.2 km/s, 4.5 ps, 2.6%; branch 3 at q = (1/9, 1/7, −1/5), ×4, 58 cm⁻¹, 4.7 km/s, 3.4 ps, 2.5%; branch 3 at q = (0, 1/7, 1/5), ×4, 58 cm⁻¹, 4.1 km/s, 4.5 ps, 2.5%; branch 3 at q = (0, 0, 1/5), ×2, 40 cm⁻¹, 4.3 km/s, 6.3 ps, 2.2%. The modes nearest Γ also stand for the longer waves that the mesh misses, so their shares, and those of the lowest frequencies, depend on the mesh.", "It would be 11% higher without four-phonon scattering, the same with one isotope of each element, and the same by relaxation times, which treat every collision as resisting the flow. Tunnelling between modes gives 34% of it, or 0.51 W/(m K), which is left out of the shares of the heat above. Our own correction for the longest sound waves, which phono3py's mesh samples poorly, gives 12% of the conductivity. In grains of 100 nm, whose walls scatter every phonon, it is 1.34 W/(m K), or 89% as much. That includes 0.51 W/(m K) of tunnelling, which was calculated again with the walls' scattering added to the modes' widths. Of the heat in those grains, tunnelling aside, half is carried below 56 cm⁻¹ and nine tenths below 388, and the lowest three branches carry 65%. With tunnelling, the conductivity within such a grain is 1.29 W/(m K) along a, 1.52 along b and 1.23 along c. Tunnelling isn't calculated again for the mean values without four-phonon scattering and with one isotope of each element, but is held at 0.51 W/(m K).", "By the fitted force constants, the lowest optical mode at Γ is 71 cm⁻¹, with 59% of its kinetic energy on Sm, 27% on Ir and 13% on O; and the lowest mode of the waves that double the cell, at q = (0, 0, 1/2), is 45 cm⁻¹, moving the atoms mostly along a, with 55% of its kinetic energy on Sm, 28% on Ir and 15% on O. A mode can be low because its atoms are heavy, so these shares needn't show which atom is held most loosely.", "At 600 K its phonons are strongly damped. Heat then also shifts their frequencies, which is left out, and can change the value by a third or more. The 4f levels of Sm, which scatter phonons and hold heat in a real crystal, are left out.", "A separate calculation of its harmonic spectrum, by frozen waves, found no imaginary mode at its own wavevectors.", "The remaining notes are on the crystal's structure and ground state.", "The ground state's band edges weren't searched for again with spin–orbit coupling, so its gap with that may be too wide.", "Without a U, the gap in r²SCAN of a compound with moments on an open d shell can be several times too narrow.", "By the formula's charges, its Ir has four 5d electrons, and in an octahedron spin–orbit coupling usually leaves such an ion with no moment (J = 0). So the real crystal may well have no moments on Ir, and no order of them. In our tests K₂OsBr₆ and Ba₂YIrO₆ kept their moments even with the coupling, though both are really non-magnetic (Warzanowski et al., doi:10.1103/PhysRevB.108.125120, 2023; and Hammerath et al., arXiv:1707.06027, 2017)."]}, "run_times": {"this_property": ["Drawing of randomly displaced supercells: 3 s on 4 vCPUs (AMD EPYC).", "Our DFT code, r²SCAN single point, 38 runs (spin-polarised): from 2.6 min (120 atoms, 18 k-points) to 13 min (200 atoms, 15 k-points) on 16 vCPUs (AMD EPYC), summing to 4.9 h.", "Our DFT code, r²SCAN single point, 2 runs (200 atoms, 32 k-points, spin-polarised): 13 to 17 min each on 32 vCPUs.", "Our DFT code, PBEsol+U single point, 4 runs (40 atoms, spin-polarised): from 19 s (24 k-points) to 40 s (96 k-points) on 16 vCPUs (AMD EPYC), summing to 1.9 min.", "Our DFT code, PBEsol+U search for the lowest filling of the orbitals (40 atoms, 9 k-points, spin-polarised, light settings): 2.8 min on 4 vCPUs (AMD EPYC).", "Our DFT code, PBEsol+U relaxation (40 atoms, 36 k-points, spin-polarised, 7 steps): 2.5 min on 16 vCPUs (AMD EPYC).", "Our DFT code, PBEsol+U single point with band energies, 2 runs (40 atoms, 80 k-points, spin-polarised): 47 s (bands at 40 k-points) and 91 s (bands at 108 k-points) on 16 vCPUs (AMD EPYC).", "Our DFT code, PBEsol+U DFPT permittivity and Born charges with their ground state (40 atoms, 80 k-points, 96-point k-mesh for the field's response in a reduced basis, spin-polarised): 13 min on 32 vCPUs (Intel Xeon).", "phono3py and FourPhonon, phonon Boltzmann transport with three-phonon scattering and randomly sampled four-phonon processes, after a fit of force constants to given forces (20 atoms, 315 three-phonon q-points): 4.5 min on 16 vCPUs (AMD EPYC).", "Together these used 104 vCPU-hours."]}}